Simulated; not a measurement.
{"formula": "C11H12ClNO3", "space_group": "P-1", "property": "electric field gradients and quadrupole couplings", "method": {"name": "r²SCAN+rVV10", "program": "dft", "known_error": "In our tests on 74 crystals, 83 quadrupole couplings of various elements lay typically 10% from the measured ones, and within 25% four times in five, though small ones can be far off."}, "notes": ["The gradients are for atoms at rest. Vzz is the tensor's principal value of largest size. A coupling is the size of eQVzz/h, for the isotope's tabulated quadrupole moment Q (Stone, IAEA, INDC(NDS)-0833, 2021). A site's number counts its element's sites in the structure's order.", "Our tests had no ²H, and no ¹⁴N in a molecule. Where water or a CH₃, NH₃ or NH₄ group turns, a measured coupling is an average, and can be far smaller.", "The remaining notes are on the crystal's structure and ground state.", "In a crystal of molecules, the gap in r²SCAN+rVV10 was typically 35 to 45% narrower than by G₀W₀ in our tests."], "caution": "Some of these results are doubtful; see the notes after them.", "structure": {"cell": {"a": 6.731, "b": 8.732, "c": 9.447, "alpha": 74.4, "beta": 83.33, "gamma": 82.62}, "sites": [["C", "2i", 0.0331, 0.1956, 0.4733], ["C", "2i", 0.0837, 0.2988, 0.6781], ["C", "2i", 0.1071, 0.6172, 0.3308], ["C", "2i", 0.1526, 0.2058, 0.5796], ["C", "2i", 0.1571, 0.7205, 0.5321], ["C", "2i", 0.1986, 0.1506, 0.9239], ["C", "2i", 0.213, 0.3024, 0.7959], ["C", "2i", 0.2286, 0.6264, 0.436], ["C", "2i", 0.258, 0.3136, 0.0917], ["C", "2i", 0.2718, 0.4537, 0.9554], ["C", "2i", 0.3228, 0.1616, 0.0439], ["H", "2i", 0.0408, 0.144, 0.9666], ["H", "2i", 0.0849, 0.1251, 0.3956], ["H", "2i", 0.1027, 0.3129, 0.1407], ["H", "2i", 0.1591, 0.5427, 0.2565], ["H", "2i", 0.2178, 0.5666, 0.9824], ["H", "2i", 0.25, 0.0454, 0.8828], ["H", "2i", 0.3016, 0.1412, 0.5861], ["H", "2i", 0.3543, 0.3244, 0.1731], ["H", "2i", 0.371, 0.3068, 0.7496], ["H", "2i", 0.3757, 0.5604, 0.444], ["H", "2i", 0.428, 0.4601, 0.9066], ["H", "2i", 0.4828, 0.1549, 0.0065], ["O", "2i", 0.1494, 0.4413, 0.8466], ["O", "2i", 0.2209, 0.8102, 0.7296], ["O", "2i", 0.4559, 0.6589, 0.6415], ["N", "2i", 0.2857, 0.7304, 0.6421], ["Cl", "2i", 0.2997, 0.9874, 0.2002]], "relaxed_in": "r²SCAN+rVV10", "starting_structure": "a measured one from the Crystallography Open Database"}, "values": {"sites": {"C1": {"Vzz_1e21_V_per_m2": 3.38, "asymmetry": 0.27}, "C2": {"Vzz_1e21_V_per_m2": 3.35, "asymmetry": 0.26}, "C3": {"Vzz_1e21_V_per_m2": 2.86, "asymmetry": 0.09}, "C4": {"Vzz_1e21_V_per_m2": 2.77, "asymmetry": 0.04}, "C5": {"Vzz_1e21_V_per_m2": -3.01, "asymmetry": 0.77}, "C6": {"Vzz_1e21_V_per_m2": -0.85, "asymmetry": 0.68}, "C7": {"Vzz_1e21_V_per_m2": 3.25, "asymmetry": 0.18}, "C8": {"Vzz_1e21_V_per_m2": 3.32, "asymmetry": 0.24}, "C9": {"Vzz_1e21_V_per_m2": -0.94, "asymmetry": 0.76}, "C10": {"Vzz_1e21_V_per_m2": 3.85, "asymmetry": 0.22}, "C11": {"Vzz_1e21_V_per_m2": 4.82, "asymmetry": 0.08}, "H1": {"Vzz_1e21_V_per_m2": 2.7, "asymmetry": 0.02, "isotope": "2H", "quadrupole_coupling_size_MHz": 0.187, "highest_NQR_line_MHz": 0.141}, "H2": {"Vzz_1e21_V_per_m2": 2.8, "asymmetry": 0.04, "isotope": "2H", "quadrupole_coupling_size_MHz": 0.194, "highest_NQR_line_MHz": 0.147}, "H3": {"Vzz_1e21_V_per_m2": 2.69, "asymmetry": 0.01, "isotope": "2H", "quadrupole_coupling_size_MHz": 0.186, "highest_NQR_line_MHz": 0.14}, "H4": {"Vzz_1e21_V_per_m2": 2.91, "asymmetry": 0.05, "isotope": "2H", "quadrupole_coupling_size_MHz": 0.201, "highest_NQR_line_MHz": 0.153}, "H5": {"Vzz_1e21_V_per_m2": 2.71, "asymmetry": 0.09, "isotope": "2H", "quadrupole_coupling_size_MHz": 0.188, "highest_NQR_line_MHz": 0.145}, "H6": {"Vzz_1e21_V_per_m2": 2.71, "asymmetry": 0.03, "isotope": "2H", "quadrupole_coupling_size_MHz": 0.187, "highest_NQR_line_MHz": 0.142}, "H7": {"Vzz_1e21_V_per_m2": 2.86, "asymmetry": 0.08, "isotope": "2H", "quadrupole_coupling_size_MHz": 0.197, "highest_NQR_line_MHz": 0.152}, "H8": {"Vzz_1e21_V_per_m2": 2.64, "asymmetry": 0.02, "isotope": "2H", "quadrupole_coupling_size_MHz": 0.182, "highest_NQR_line_MHz": 0.138}, "H9": {"Vzz_1e21_V_per_m2": 2.51, "asymmetry": 0.06, "isotope": "2H", "quadrupole_coupling_size_MHz": 0.174, "highest_NQR_line_MHz": 0.133}, "H10": {"Vzz_1e21_V_per_m2": 2.9, "asymmetry": 0.03, "isotope": "2H", "quadrupole_coupling_size_MHz": 0.2, "highest_NQR_line_MHz": 0.152}, "H11": {"Vzz_1e21_V_per_m2": 2.6, "asymmetry": 0.07, "isotope": "2H", "quadrupole_coupling_size_MHz": 0.179, "highest_NQR_line_MHz": 0.138}, "H12": {"Vzz_1e21_V_per_m2": 2.65, "asymmetry": 0.06, "isotope": "2H", "quadrupole_coupling_size_MHz": 0.183, "highest_NQR_line_MHz": 0.14}, "O1": {"Vzz_1e21_V_per_m2": -18.5, "asymmetry": 0.9, "isotope": "17O", "quadrupole_coupling_size_MHz": 11.5, "highest_NQR_line_MHz": 3.08}, "O2": {"Vzz_1e21_V_per_m2": -22.3, "asymmetry": 0.66, "isotope": "17O", "quadrupole_coupling_size_MHz": 13.8, "highest_NQR_line_MHz": 3.86}, "O3": {"Vzz_1e21_V_per_m2": -21.7, "asymmetry": 0.73, "isotope": "17O", "quadrupole_coupling_size_MHz": 13.5, "highest_NQR_line_MHz": 3.72}, "N": {"Vzz_1e21_V_per_m2": -2.59, "asymmetry": 0.05, "isotope": "14N", "quadrupole_coupling_size_MHz": 1.28, "highest_NQR_line_MHz": 0.975}, "Cl": {"Vzz_1e21_V_per_m2": 32.9, "asymmetry": 0.02, "Vzz_axis": "towards a neighbouring C", "isotope": "35Cl", "quadrupole_coupling_size_MHz": 64.9, "highest_NQR_line_MHz": 32.5}}}, "ground_state": {"method": "r²SCAN+rVV10", "program": "dft", "energy_above_hull_meV_per_atom": 343, "magnetic_order": "none"}, "notes_on_the_results": {"notes": ["By Löwdin's projections, Cl's p orbital along the axis of Vzz holds 1.32 electrons, and the two across it 1.96 each on average. These counts move charge from anions to cations, so they compare only between sites with like neighbours, and to about 0.03 electron. In our tests such counts followed large changes of a gradient, but not always those of about 10%.", "Where the asymmetry is near 1, Vzz's sign and axis say little."]}, "run_times": {"this_property": ["r²SCAN+rVV10 single point with electric field gradients (56 atoms, 80 k-points): 23 s on 16 vCPUs (AMD EPYC).", "r²SCAN+rVV10 single point (56 atoms, 80 k-points): 27 s on 16 vCPUs (AMD EPYC).", "Together these used 13 vCPU-minutes."]}}